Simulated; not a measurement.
{"formula": "BaYF5", "space_group": "C2/c", "property": "lattice thermal conductivity", "of": {"temperature_K": 600}, "method": {"name": "the phonons' Boltzmann equation with three-phonon, four-phonon and isotope scattering, and wave-like tunnelling between branches, on forces from r²SCAN", "program": "The DFT code, phono3py 4.13 and FourPhonon 1.3, with our own scripts for the force constants", "known_error": "In our tests near 300 K, some in PBEsol, crystals that were too anharmonic for this method or had imaginary modes came out at 0.3 to 4 times the measured value."}, "notes": ["The crystal is taken as perfectly ordered, and any mixing of its elements on one kind of site, as in a solid solution, would usually lower the conductivity, and greatly if their masses differ widely.", "An element's sites are numbered in the order in which the structure lists them.", "Wavevectors q are in the reciprocal axes of the conventional cell. After ≡ comes the shortest equivalent one.", "The remaining notes are on the crystal's structure and ground state.", "The gap of a halide in r²SCAN is typically 25 to 35% too narrow, by our tests."], "caution": "Some of these results are doubtful; see the notes after them.", "values": {"conductivity_W_per_m_K": null}, "structure": {"cell": {"a": 4.424, "b": 16.165, "c": 5.865, "beta": 92.67}, "sites": [["Ba", "4e", 0, 0.1726, 0.25], ["Y", "4e", 0, 0.4262, 0.25], ["F", "4e", 0, 0.882, 0.25], ["F", "8f", 0.0112, 0.3162, 0.011], ["F", "8f", 0.227, 0.4655, 0.5934]], "relaxed_in": "r²SCAN", "starting_structure": "a calculated one from the Materials Project"}, "ground_state": {"method": "r²SCAN", "program": "dft", "energy_above_hull_meV_per_atom": 8, "magnetic_order": "none"}, "notes_on_the_results": {"notes": ["The conductivity isn't settled, since at 600 K the calculated widths of its phonons are on average 8.3% of their frequencies, and we trust this perturbation theory only up to 8%. The fitted force constants give no imaginary phonon.", "The solution itself came to 1.35 W/(m K), as a mean over directions. That and the figures below may be far off, and count as no values. In our tests, crystals that were too anharmonic mostly came out at 0.4 to 0.9 times their measured conductivities, but CuI at 4 times. The force constants were fitted to the forces in 100 randomly displaced supercells, with Born charges found by perturbation theory with r²SCAN.", "By direction, the solution came to 1.54 W/(m K) along a, 1.02 along b and 1.49 along c, and its principal values are 1.02, 1.30 and 1.75. The lowest lies along b.", "The heat capacity is 2.68 MJ/(m³ K). In displacements as large as classical thermal motion's, the cubic forces are 26% of the harmonic ones. The strongest bonds set that figure, which says little of a loosely held atom. Over all the modes, most of which carry little heat, the phonons' widths are on average 8.3% of their frequencies. Four-phonon collisions make 22% of the scattering of those that carry the heat.", "Half of the heat is carried by phonons below 56 cm⁻¹, and nine tenths below 221, in a spectrum that reaches 502. Half is carried by free paths of over 4.3 nm, in modes that hold 1.1% of the heat capacity. Half is carried by phonons that are faster than 2.4 km/s, and half by those that live longer than 1.6 ps. These medians follow whichever modes still carry the heat, so more scattering can raise them.", "By frequency, in steps of 50 cm⁻¹ from zero, the shares of the heat are 46, 27, 11, 5, 3 and 3%, with 5% above 300. By branch, counted from the lowest at each wavevector, the first 6 carry 16, 28, 17, 5, 4 and 3%, and the other 36 together 27%.", "These are the 8 modes with the largest shares of the heat on this mesh of 594 wavevectors, each with its number of equivalent wavevectors, its frequency, speed and lifetime, and their joint share: branch 3 at q = (0, 1/3, 0), ×2, 35 cm⁻¹, 4.9 km/s, 7.5 ps, 2.8%; branch 3 at q = (0, 0, 1/9), ×2, 29 cm⁻¹, 4.5 km/s, 9.7 ps, 2.7%; branch 3 at q = (1/11, 0, 0), ×2, 35 cm⁻¹, 5.0 km/s, 6.8 ps, 2.6%; branch 2 at q = (0, 0, 1/9), ×2, 21 cm⁻¹, 3.3 km/s, 17 ps, 2.5%; branch 2 at q = (1/11, 0, 0), ×2, 22 cm⁻¹, 3.1 km/s, 15 ps, 2.2%; branch 2 at q = (0, 1/3, 0), ×2, 18 cm⁻¹, 2.6 km/s, 16 ps, 1.7%; branch 2 at q = (0, 1/3, 1/9), ×4, 24 cm⁻¹, 3.1 km/s, 7.0 ps, 1.7%; branch 3 at q = (1/11, 1/3, 0), ×4, 46 cm⁻¹, 4.7 km/s, 2.7 ps, 1.5%. The modes nearest Γ also stand for the longer waves that the mesh misses, so their shares, and those of the lowest frequencies, depend on the mesh. The four-phonon rates are sampled at random, so the lifetime and share of a mode that is scattered mostly that way can be far off.", "It would be 21% higher without four-phonon scattering, the same with one isotope of each element, and the same by relaxation times, which treat every collision as resisting the flow. Tunnelling between modes gives 37% of it, or 0.51 W/(m K), which is left out of the shares of the heat above. Our own correction for the longest sound waves, which phono3py's mesh samples poorly, gives 8% of the conductivity. In grains of 100 nm, whose walls scatter every phonon, it is 1.26 W/(m K), or 93% as much. That includes 0.51 W/(m K) of tunnelling, which was calculated again with the walls' scattering added to the modes' widths. Of the heat in those grains, tunnelling aside, half is carried below 62 cm⁻¹ and nine tenths below 237, and the lowest three branches carry 57%. With tunnelling, the conductivity within such a grain is 1.44 W/(m K) along a, 0.95 along b and 1.38 along c. Tunnelling isn't calculated again for the mean values without four-phonon scattering and with one isotope of each element, but is held at 0.51 W/(m K).", "By the fitted force constants, the lowest optical mode at Γ is 57 cm⁻¹, with 49% of its kinetic energy on F (29% on F3 and 13% on F1), 38% on Ba and 14% on Y; and the lowest mode of the waves that double the cell, at the zone-boundary point q = (1, 0, 0) ≡ (0, 1, 0), is 27 cm⁻¹, with 68% of its kinetic energy on Ba and 24% on F (16% on F2). Under 40 cm⁻¹ the fit can be off by tens of cm⁻¹, and can hide a weak instability. A mode can be low because its atoms are heavy, so these shares needn't show which atom is held most loosely.", "At 600 K its phonons are strongly damped. Heat then also shifts their frequencies, which is left out, and can change the value by a third or more.", "A separate calculation of its harmonic spectrum, by frozen waves, found no imaginary mode at its own wavevectors.", "The remaining notes are on the crystal's structure and ground state.", "Learned potentials relaxed some other structures of this formula and put them higher, and DFT didn't calculate them, so one may still be lower."]}, "run_times": {"this_property": ["Drawing of randomly displaced supercells: 2 s on 4 vCPUs (AMD EPYC).", "r²SCAN single point, 34 runs: from 13 s (70 atoms, 2 k-points) to 32 s (42 atoms, 2×2×2 k-mesh) on 4 vCPUs (AMD EPYC), summing to 11 min.", "r²SCAN single point, 70 runs: from 7 s (70 atoms, 4 k-points) to 15 s (70 atoms, 2×2×2 k-mesh) on 16 vCPUs (AMD EPYC), summing to 11 min.", "r²SCAN DFPT permittivity and Born charges with their ground state (14 atoms, 40 k-points, further k-points of its own for the field's response): 9 s on 16 vCPUs (AMD EPYC).", "phono3py and FourPhonon, phonon Boltzmann transport with three-phonon scattering and randomly sampled four-phonon processes, after a fit of force constants to given forces (14 atoms, 594 three-phonon q-points): 4.5 min on 16 vCPUs (AMD EPYC).", "Together these used 5.0 vCPU-hours."]}}